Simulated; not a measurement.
{"film": "amorphous In–Ga–Zn oxide (In:Ga:Zn = 2:1:3)", "defect": "an oxygen vacancy", "method": "Plane-wave PAW DFT in VASP 6.6.1, with the potentials In_d, Ga_d_GW, Zn, O and H, at 450 eV, in a periodic amorphous cell of about 72 metal atoms, made self-consistent at the one k-point (¼, ¼, ¼). Each run begins with a rough one in PBEsol, which in a charged cell gives a BRMIX warning, as it starts from neutral atoms. Every run is a single point at a structure that r²SCAN relaxed in our DFT code, in a cell that a learned potential had quenched. A defect's structure is a minimum from a search about one site. It needn't be the lowest there, nor its charge the stable one. The cell has one defect for about 100 O, and a uniform background cancels any charge. Its O are matched to the perfect film's by the least movement, which also names any vacant site, and a distance from the defect is from the nearest of that site and its H. r²SCAN and LAK are meta-GGAs, and HSE06 is a screened hybrid. A shift is a core electron's binding energy, as XPS sees it, less its element's mean in the perfect cell. An initial-state shift has no hole, and is that of the depth of r²SCAN's 1s level, for the metals too. A shift with the hole comes from the cost in total energy of taking an electron from one atom's O 1s, In 3d, Ga 2p or Zn 2p shell and out of the cell, while the valence electrons relax, without spin, and the atoms and the other core electrons are held. That cost less the 1s level's depth is set against its mean over eight O, or two atoms of that metal, drawn at random from the perfect cell, and the difference is added to the initial-state shift. A defect's cell is aligned with the perfect one on the levels of the half of the atoms that lie furthest from the defect. The atoms described are any hydroxyl's O, the nearest metal to any H on metal and, where electrons are trapped, the nearby metal or pair of metals whose spheres gain most s electrons in r²SCAN. Beside an H, those must also match the metals that hold the electrons in our DFT code. If that leaves no O or no metal, the most changed one is added, which is that within 4 Å whose 1s level the defect moves most, up or down. In, Ga and Zn count as bonded to O within 2.65, 2.35 and 2.5 Å, and to H within 2.45, 2.2 and 2.25, and H to O within 1.3.", "film's_making": "The film is modelled by 7 cubic, periodic and stoichiometric cells of 162 atoms, with no surface and no hydrogen of their own. A learned potential cooled each from a melt, at 10 K/ps from 1,900 to 700 K, at no pressure. 3 more of this film's cells were dropped for beginning to crystallise. r²SCAN relaxed the cells to zero pressure, though a cube keeps a shear stress of about 1 GPa, and aged them: it put a vacancy (neutral, and +2) or a proton at each O, or a hydride beside each metal atom, relaxed, undid that and relaxed again, and kept any form that was over 0.04 eV lower with no O–O or metal–metal bond. A wider search can still find lower ones. A sputtered or ALD film isn't made so, and its structure may differ.", "known_errors": "An initial-state shift can have the wrong sign beside a defect: in our first 450 or so defects, r²SCAN's hole added 0.4 to 1.0 eV at a hydroxyl, and took 0.3 to 1.0 eV from a metal with trapped electrons, 0.2 ± 0.1 from a hydride's metal and 0.1 ± 0.2 from an O beside a vacancy. Beside a charged defect that was alone, with no free carriers, the shifts would be roughly 0.2 eV higher for each positive charge and lower for each negative one, which can be 100% of them, and that isn't added. The few drawn atoms leave the zero of the shifts with a hole unsure by about 0.04 eV, or 8% of a shift of 0.5 eV. In five defects' cells, a cutoff of 600 eV or four k-points moved r²SCAN's shifts by at most 0.01 eV, or 2% of their mean size. Between gases, such shifts were within about 5% of those of PySCF with all electrons, though each metal had only two or three gases. No larger cell was tried, and no second code has repeated a film.", "lab_check": "Against hydroxyls' measured O 1s shifts in eight crystalline hydroxides and oxyhydroxides, r²SCAN's were 14% (0.16 eV) off on average, mostly too small, which passes our bar of 25%. LAK's and HSE06's were 12% off. In amorphous InGaZnO₄, ZnGa₂O₄ and ZnAl₂O₄, seven separations of O 1s from a metal's line, less the same in that metal's own oxide, were 92% (0.23 eV) off in r²SCAN, which misses that bar, though the sources themselves scatter by 0.1 to 0.3 eV. The shifts of metal–metal bonds in GaSe and InSe had the right sign and were 33% too small, but are too few for a test. No shift at a vacancy or a hydride was checked.", "series": "XPS shifts: oxygen vacancies in amorphous In–Ga–Zn oxide (In:Ga:Zn = 2:1:3)", "cell": {"name": "cell 3, site 74", "atoms_with_no_defect": "In24 Ga12 Zn36 O90", "side_Å": 12.69, "film's_density_g/cm³": 6.06}, "charge": "0", "metals_about_the_vacant_site_in_the_perfect_film": "In2GaZn", "atoms_within_4_Å_of_the_defect_or_described_below,_by_their_numbers_in_this_cell,_xyz_in_Å": "the vacant site: 0.00 0.00 0.00; In 9: 1.62 0.27 0.46; Zn 54: -0.79 1.62 0.54; Ga 26: -0.73 -1.19 1.62; O 73: -1.23 0.66 2.24; In 0: 0.61 0.33 -2.66; O 93: 2.19 -0.60 -1.67; O 152: -2.43 1.71 -0.40; O 90: -0.04 -2.88 0.96; O 105: 2.68 -1.45 1.03; O 115: -1.12 -0.72 -2.98; O 143: 1.92 1.32 2.39; O 137: -2.54 -1.64 1.45; O 117: 0.29 -1.34 3.17; O 132: 2.90 1.89 -0.11; O 155: 0.02 3.28 1.13; O 119: -0.02 2.31 -2.74; Zn 69: 0.28 1.28 3.44; Zn 51: 3.16 -2.04 -0.68; Ga 30: -1.25 -2.53 -2.73; Zn 62: -3.49 -1.87 -0.22", "atoms": [{"line": "O 1s of atom 73", "is": "the most changed O within 4 Å", "neighbours_(and_how_many_O_each_metal_has)": "Zn at 1.93 Å (4 O), Zn at 2.01 Å (3 O), Ga at 2.02 Å (4 O), Zn at 2.02 Å (4 O)", "from_the_defect_Å": 2.64, "in_the_perfect_film": "Zn at 1.90 Å (4 O), Zn at 1.98 Å (4 O), Zn at 2.00 Å (4 O), Ga at 2.11 Å (5 O)", "moved_from_there_Å": 0.08, "initial-state_shift_in_r²SCAN_eV": 0.29, "of_which_the_change_from_the_perfect_film_eV": 0.42, "shift_with_the_hole_eV": {"r²SCAN": 0.03, "LAK": -0.02, "HSE06": -0.02}}, {"line": "In 3d of atom 9", "is": "a metal with a share of the trapped electrons", "neighbours": "O at 2.10, 2.15, 2.22 and 2.37 Å; nearest metal Zn at 2.77 Å", "from_the_defect_Å": 1.71, "in_the_perfect_film": "O at 2.05, 2.07, 2.10, 2.13 and 2.27 Å; nearest metal Zn at 2.92 Å", "moved_from_there_Å": 0.4, "s_electrons_gained_in_r²SCAN": 0.11, "initial-state_shift_in_r²SCAN_eV": 0.2, "of_which_the_change_from_the_perfect_film_eV": 0.2, "shift_with_the_hole_eV": {"r²SCAN": -0.41, "LAK": -0.43, "HSE06": -0.47}}], "other_atoms_within_4_Å": {"columns": "the atom (and its neighbours), its distance from the defect in Å, its initial-state shift in r²SCAN, and the change in that from the perfect film, in eV", "rows": ["Zn 54 (3 O, was 4 O) 1.88 0.49 0.78", "Ga 26 (4 O, was 5 O) 2.15 0.50 0.39", "In 0 (4 O, was 5 O) 2.75 0.31 0.07", "O 93 (In3Zn) 2.82 -0.09 -0.03", "O 152 (InZn2) 3.00 -0.18 0.15", "O 90 (In2GaZn) 3.04 -0.07 0.23", "O 105 (InZn3) 3.22 -0.13 -0.21", "O 115 (In2Ga) 3.26 0.26 0.17", "O 143 (InZn3) 3.34 -0.17 -0.33", "O 137 (Ga2Zn) 3.35 0.57 0.12", "O 117 (Ga2Zn) 3.45 -0.23 0.02", "O 132 (In2Zn2) 3.46 0.11 -0.21", "O 155 (In2Zn2) 3.47 -0.22 -0.03", "O 119 (In2Zn) 3.58 0.37 0.12", "Zn 69 (4 O) 3.68 0.00 0.07", "Zn 51 (4 O) 3.82 -0.05 -0.05", "Ga 30 (4 O) 3.93 0.12 0.09", "Zn 62 (4 O) 3.96 0.28 0.09"]}, "initial-state_shifts_in_r²SCAN_of_the_cell's_89_O": {"mean_change_from_the_perfect_film_of_the_12_within_4_Å_eV": 0.04, "greatest_eV": {"here": 0.77, "at_the_same_sites_in_the_perfect_film": 0.71}, "number_over_+0.8_eV": {"here": 0, "at_the_same_sites_in_the_perfect_film": 0}}, "mean_seconds_for_one_hole_on_16_vCPUs,_with_the_last_two_starting_from_r²SCAN's_orbitals": {"the start in PBEsol": 230, "r²SCAN": 354, "LAK": 386, "HSE06": 2236}, "run_times": ["r²SCAN ground state, with core levels and field gradients, in VASP, 2 runs (161 to 162 atoms): 637 to 681 s each on 16 vCPUs (Intel Xeon).", "single points with a core hole in r²SCAN, then LAK, then HSE06, in VASP, 2 runs (161 atoms): 2,969 to 3,449 s each on 16 vCPUs (AMD EPYC).", "LAK ground state, with core levels and field gradients, in VASP (161 atoms): 787 s on 16 vCPUs (Intel Xeon).", "HSE06 ground state, with core levels and field gradients, in VASP (161 atoms): 2,655 s on 16 vCPUs (AMD EPYC)."]}